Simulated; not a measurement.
{"formula": "MgV(CO3)2", "space_group": "R-3", "property": "phonon spectrum", "method": {"name": "harmonic phonons by finite displacements in r²SCAN+U", "program": "The DFT code for the forces and phonopy 4.13 for the interpolation, with our own scripts for the force constants and sums", "known_error": "In our tests of r²SCAN on magnetic insulators, mostly with a U, the highest optical frequency at Γ, without any longitudinal shift, was typically 1% from the measured one and at worst 35% (17 crystals), and the entropy, which lacks the spins' part, up to 22% too low (4)."}, "notes": ["The force constants are from frozen waves at 8 distinct wavevectors, on a superlattice that is at least 9 Å across.", "Its magnetic state has less symmetry than its space group, as has any distortion that comes with it, which can split modes, and where it makes two kinds of one named point, the softer is listed.", "The LO–TO splitting is from Born charges and ε∞ found by perturbation theory with PBEsol+U, on the crystal as relaxed in PBEsol+U, with a U of 2.4 eV on V, so the longitudinal modes and the highest frequency are less sure than the rest.", "The optical frequencies at Γ are without the shift of the longitudinal modes.", "On a superlattice under 10 Å across the displacements may be off by 5% or more, since it has few of the long waves on which they rest.", "The sums over the modes are given whether or not the crystal survives to each temperature, and leave out anharmonicity, thermal expansion and the spins' part.", "An instability between the calculated wavevectors could be missed, as could a weak one to a uniform strain.", "The Debye temperature is that of a Debye spectrum with the same mean frequency, and can lie far from the usual one, which rests on the sound waves.", "The dispersion's lines are in the reciprocal axes of the conventional cell, and run from Γ up to the wave that doubles the primitive cell. A point with * is interpolated, which is least sure for the lowest branches, and can make a real mode imaginary. At ζ = 0 the longitudinal modes have their shift for that direction. On a superlattice under 10 Å across, a low mode with * can be off by half or more, as one was in our test of HfVGe. The moments make some equivalent directions unlike. Each line is only one of those, and its indices don't say which.", "Wavevectors q are in the reciprocal axes of the conventional cell.", "The remaining notes are on the crystal's structure and ground state.", "In our tests on oxides, the gap in r²SCAN with a U missed measured ones by 0.5 eV on average, and was about as often too wide as too narrow.", "r²SCAN+U can choose the wrong magnetic order, or give one to a crystal that really has none."], "structure": {"cell": {"a": 4.689, "c": 15.048}, "sites": [["Mg", "3a", 0, 0, 0], ["V", "3b", 0, 0, 0.5], ["C", "6c", 0, 0, 0.2515], ["O", "18f", 0.0085, 0.2782, 0.7487]], "relaxed_in": "r²SCAN+U (U = 1 eV on V)", "starting_structure": "a calculated one from the Open Quantum Materials Database"}, "values": {"has_imaginary_modes": false, "highest_frequency_cm-1": 1573, "optical_frequencies_at_gamma_cm-1": [223, 223, 225, 228, 228, 295, 295, 296, 330, 339, 340, 377, 377, 382, 384, 735, 735, 741, 741, 851, 856, 1096, 1099, 1427, 1427, 1456, 1456], "highest_longitudinal_frequency_at_gamma_cm-1": 1573, "frequencies_at_zone_boundary_cm-1": {"q = (0, 0, 3/2)": [129, 129, 152, 152, 187, 210, 262, 262, 278, 278, 278, 303, 359, 359, 367, 367, 411, 443, 737, 737, 738, 739, 864, 868, 1097, 1098, 1435, 1435, 1448, 1448], "q = (1/2, 0, 1/2)": [149, 156, 177, 209, 221, 232, 256, 264, 267, 280, 285, 306, 344, 362, 365, 371, 378, 397, 724, 726, 738, 738, 855, 855, 1097, 1097, 1451, 1470, 1519, 1534], "q = (0, 1/2, 1)": [159, 167, 180, 185, 210, 227, 241, 258, 269, 298, 314, 316, 343, 353, 355, 376, 392, 396, 721, 728, 737, 739, 854, 856, 1096, 1098, 1442, 1462, 1490, 1552]}, "dispersion_cm-1": {"(ζ, 0, 0)": {"ζ = 0": [0, 0, 0, 223, 225, 228, 228, 229, 295, 296, 299, 330, 339, 340, 377, 382, 384, 455, 735, 735, 741, 744, 851, 856, 1096, 1099, 1427, 1456, 1456, 1573], "ζ = 3/4*": [109, 118, 171, 211, 216, 227, 243, 259, 264, 272, 300, 326, 346, 354, 382, 388, 388, 395, 729, 732, 737, 739, 857, 858, 1096, 1096, 1442, 1459, 1493, 1497], "ζ = 3/2": [159, 167, 180, 185, 210, 227, 241, 258, 269, 298, 314, 316, 343, 353, 355, 376, 392, 396, 721, 728, 737, 739, 854, 856, 1096, 1098, 1442, 1462, 1490, 1552]}, "(ζ, ζ, 0)": {"ζ = 0": [0, 0, 0, 223, 225, 228, 228, 229, 295, 296, 299, 330, 339, 340, 377, 382, 384, 455, 735, 735, 741, 744, 851, 856, 1096, 1099, 1427, 1456, 1456, 1573], "ζ = 1/3*": [162, 181, 190, 192, 209, 226, 248, 257, 270, 292, 307, 316, 333, 350, 356, 375, 388, 391, 725, 728, 731, 737, 855, 855, 1098, 1098, 1458, 1466, 1520, 1527], "ζ = 1/2": [159, 167, 180, 185, 210, 227, 241, 258, 269, 298, 314, 316, 343, 353, 355, 376, 392, 396, 721, 728, 737, 739, 854, 856, 1096, 1098, 1442, 1462, 1490, 1552]}, "(0, 0, ζ)": {"ζ = 0": [0, 0, 0, 223, 224, 228, 228, 251, 295, 295, 296, 333, 339, 340, 377, 377, 382, 452, 735, 735, 741, 741, 856, 872, 1096, 1099, 1427, 1427, 1456, 1456], "ζ = 3/4*": [72, 72, 107, 197, 198, 240, 241, 249, 284, 292, 292, 315, 347, 347, 374, 374, 398, 448, 735, 735, 740, 740, 859, 871, 1096, 1098, 1430, 1430, 1453, 1453], "ζ = 3/2": [129, 129, 152, 152, 187, 210, 262, 262, 278, 278, 278, 303, 359, 359, 367, 367, 411, 443, 737, 737, 738, 739, 864, 868, 1097, 1098, 1435, 1435, 1448, 1448]}}, "density_of_states": {"bin_width_cm-1": 100, "percent_of_modes": [1, 11, 23, 23, 1, 0, 0, 13, 7, 0, 7, 0, 0, 0, 9, 4]}, "mean_frequency_cm-1": 592, "mean_frequency_by_element_cm-1": {"Mg": 311, "V": 253, "C": 1029, "O": 549}, "debye_temperature_of_the_mean_frequency_K": 1135, "widest_gap_cm-1": 327, "branch_groups": [{"branches": 18, "range_cm-1": [0, 455], "kinetic_energy_percent": {"O": 60, "V": 17, "Mg": 17}}, {"branches": 4, "range_cm-1": [721, 744], "kinetic_energy_percent": {"O": 93}}, {"branches": 2, "range_cm-1": [851, 872], "kinetic_energy_percent": {"C": 77, "O": 23}}, {"branches": 2, "range_cm-1": [1095, 1100], "kinetic_energy_percent": {"O": 100}}, {"branches": 4, "range_cm-1": [1427, 1573], "kinetic_energy_percent": {"C": 73, "O": 27}}], "zero_point_energy_meV_per_atom": 110.1, "vibrational_free_energy_meV_per_atom": {"50 K": 110, "100 K": 109, "200 K": 104, "298 K": 93, "600 K": 31, "1000 K": -100}, "vibrational_entropy_J_per_K_mol_atoms": {"50 K": 0.3, "100 K": 2.3, "200 K": 8.0, "298 K": 13.3, "600 K": 25.7, "1000 K": 36.8}, "isochoric_heat_capacity_J_per_K_mol_atoms": {"50 K": 1.1, "100 K": 5.2, "200 K": 11.4, "298 K": 14.9, "600 K": 20.4, "1000 K": 22.9}, "isochoric_specific_heat_at_298_K_J_per_g_K": 0.765, "mean_on_site_force_constant_N_per_m": {"Mg": 154, "V": 224, "C": 919, "O": 419}, "rms_displacement_along_one_axis_at_298_K_Å": {"Mg": 0.074, "V": 0.065, "C": 0.068, "O": 0.08}, "rms_displacement_along_one_axis_at_0_K_Å": {"Mg": 0.05, "V": 0.039, "C": 0.048, "O": 0.055}, "rms_displacement_by_axis_at_298_K_Å": {"Mg": {"c": 0.078, "perpendicular to c": 0.072}, "V": {"c": 0.071, "perpendicular to c": 0.062}, "C": {"c": 0.073, "perpendicular to c": 0.065}, "O": {"c": 0.092, "perpendicular to c": 0.072}}}, "ground_state": {"method": "r²SCAN+U", "program": "dft", "energy_above_hull_meV_per_atom": 15, "magnetic_order": "antiferromagnetic"}, "notes_on_the_results": {"notes": ["The zone's boundary is listed only where a wave doubles the cell. The softest mode there has 47% of its kinetic energy on O, 41% on V and 11% on C, and moves the atoms mostly perpendicular to c. V moves furthest.", "The forces are those of its calculated antiferromagnetic order at 0 K."]}, "run_times": {"this_property": ["r²SCAN+U single point, 153 runs (spin-polarised): from 14 s (20 atoms, 108 k-points) to 84 s (40 atoms, 54 k-points) on 16 vCPUs, summing to 87 min.", "PBEsol+U single point (20 atoms, 54 k-points, spin-polarised): 14 s on 4 vCPUs (AMD EPYC).", "PBEsol+U single point (20 atoms, 224 k-points, spin-polarised): 11 s on 16 vCPUs (AMD EPYC).", "PBEsol+U relaxation (20 atoms, 54 k-points, spin-polarised, 6 steps): 8 s on 16 vCPUs (AMD EPYC).", "PBEsol+U single point with band energies, 3 runs (20 atoms, 224 k-points, spin-polarised): from 15 s (bands at 74 k-points) to 30 s (bands at 200 k-points) on 16 vCPUs (AMD EPYC), summing to 61 s.", "PBEsol+U DFPT permittivity and Born charges with their ground state (20 atoms, 72 k-points, further k-points of its own for the field's response, spin-polarised): 28 s on 16 vCPUs (AMD EPYC).", "phonopy, phonon spectrum and thermal properties from given force constants (10 atoms): 5 s on 4 vCPUs (AMD EPYC).", "phonopy, phonon density of states from given force constants (10 atoms): 3 s on 4 vCPUs (AMD EPYC).", "phonopy, phonon dispersion from given force constants (10 atoms): 2 s on 4 vCPUs (AMD EPYC).", "Together these used 24 vCPU-hours."]}}